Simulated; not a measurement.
{"formula": "Zr4Fe5Al", "space_group": "P4/mmm", "property": "magnetocrystalline anisotropy and orbital moments", "method": {"name": "r²SCAN with spin–orbit coupling, in the projected form, by second variation, summed by tetrahedra", "program": "dft", "known_error": "On 20 ferromagnetic metals in our tests, given their measured structures and orders, it had the measured easy direction for 16 and the anisotropy constant within a factor of two for 10, but another order can reverse its sign. r²SCAN has no unique form for spins that can tilt. On 60 random magnets with small cells, in the DFT code but with smearing, older PAW data and coarser k-meshes, the spin–orbit part in its multicollinear form, which we trust less, differed from the projected form's by a median of 21%, and had the other sign for 6. In the projected form, second variation came within 10% of self-consistent runs for 56 of the 58 of those that had both."}, "notes": ["These values belong to the calculated collinear order, which may well not be the real one, and another order would have others.", "In the calculated order, spins are parallel out to 2.37 Å, and opposed in all of the Fe1–Fe2 pairs at 3.17 Å and in none of the Fe1–Fe1 pairs at 3.21 Å. An element's sites are numbered as they come in the structure. The real crystal's pattern can be another.", "Spin–orbit coupling is added to the collinear state by second variation. In r²SCAN the spin moments within atomic spheres are Fe1 1.51, Fe2 −1.50, Fe3 2.12, Al −0.09 μB.", "The anisotropy is for 0 K, and includes the dipolar energy. We haven't tested the orbital moments against measurements.", "The remaining notes are on the crystal's structure and ground state.", "r²SCAN puts the magnetic metals Cr, Fe and Co too low in energy beside many of their compounds, so one that has been made can seem unstable, most of all where that element is among its competing phases.", "r²SCAN can give a metal moments that are too large, or that the real one lacks, and can choose the wrong order."], "structure": {"cell": {"a": 3.207, "c": 15.214}, "sites": [["Zr", "2g", 0, 0, 0.1033], ["Zr", "2g", 0, 0, 0.3096], ["Fe", "1c", 0.5, 0.5, 0], ["Fe", "2h", 0.5, 0.5, 0.2081], ["Fe", "2h", 0.5, 0.5, 0.422], ["Al", "1b", 0, 0, 0.5]], "relaxed_in": "r²SCAN", "starting_structure": "a guess, made by putting other elements into a known structure and scaling its cell"}, "values": {"anisotropy_constant_MJ_per_m3": 0.13, "anisotropy_energy_meV_per_magnetic_atom": 0.026, "easy_axis": "c", "direction_is_clear_of_the_k_point_error": true, "spin_magnetisation_T": 0.19, "orbital_moments_μB": {"spins along c": {"Fe1": 0.025, "Fe2": 0.024, "Fe3": 0.037, "Al": -0.002}, "spins along a": {"Fe1": 0.024, "Fe2": 0.024, "Fe3": 0.05, "Al": -0.002}}}, "ground_state": {"method": "r²SCAN", "program": "dft", "energy_above_hull_meV_per_atom": 203, "magnetic_order": "ferrimagnetic"}, "notes_on_the_results": {"notes": ["The easy axis is c. Spins at right angles to it, along a, cost 0.0257 meV per magnetic atom more, so K = 0.131 MJ/m³, to within about 0.012 from the k-points and how they are summed.", "In meV per magnetic atom, the energy along a less that along c is made of +0.044 from spin–orbit coupling in second variation with smearing, +0.000 from removing the smearing and −0.018 from the dipolar fields between the atoms (without a sample's shape). Half the change in each element's spin–orbit energy is Zr +0.056, Fe −0.014, Al +0.002. That splits what two elements cause together equally between them, and would add up to the first part if second order were exact.", "Orbital moments are means over a site's atoms, projected on orthogonalised (Löwdin) atomic orbitals, in second variation, and positive where parallel to the atom's spin.", "The anisotropy field 2|K|/M would be 1.74 T and the hardness 2.15, but no field, magnetic hardness or energy product is given as a value where μ₀M is under 0.2 T.", "The dipolar part is summed over the spin density of the run without spin–orbit coupling. It leaves out each atom's field on itself, taking an atom to be all the points that lie nearest to it. With touching spheres as the atoms, it would be −0.016 meV per magnetic atom, in place of −0.018.", "In its projected form, r²SCAN sees the spin density only along the direction that is being tested, so a tilt of the spins away from that direction has no exchange field.", "The finest k-mesh has 2,304 points. The directions' energies are summed on it by tetrahedra, which have no smearing but converge more slowly with the k-mesh. The density, the spin and orbital moments and the elements' shares have a Gaussian smearing of 0.1 eV. The PAW data and the cutoff, of 561 eV, are the defaults of the DFT code."]}, "run_times": {"this_property": ["r²SCAN single point (10 atoms, 288 k-points, spin-polarised): 54 s on 4 vCPUs (Intel Xeon).", "NumPy and SciPy, dipolar sum over the spin density: 11 s on 4 vCPUs (Intel Xeon).", "r²SCAN single point with force-theorem magnetic anisotropy, continued from the converged state (10 atoms, 288 k-points, 2,304-point k-mesh for the non-self-consistent bands, spin-polarised): 8.2 min on 4 vCPUs (Intel Xeon).", "Together these used 37 vCPU-minutes."]}}